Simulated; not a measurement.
{"formula": "Y6PdAl", "space_group": "I4/mmm", "property": "Bader charges", "method": {"name": "r²SCAN, with Bader's analysis of the density", "program": "our DFT code", "known_error": "In our tests on over 100 crystals, our DFT code's and VASP's mean charges of an element differed by 0.01 e in the median, and by about 0.3 e at most, in perchlorates, where our DFT code's match a calculation with all the electrons."}, "notes": ["Sites are numbered by element in the order of the structure's list, and are given only where an element's atoms differ by 0.05 e or more.", "A Bader charge is not an oxidation state: in a salt it's usually smaller, and in an alloy it also counts how the atoms share the space.", "Our own script averages the atoms' charges, and gives any maximum of the density on a bond between two like atoms of a non-metal or metalloid to those atoms.", "Electrons between the atoms, as in an electride, count as an atom's unless the density has a maximum there.", "The remaining notes are on the crystal's structure and ground state.", "r²SCAN can give a metal moments that are too large, or that the real one lacks, and can choose the wrong order."], "caution": "The crystal's structure or ground state is in some doubt; see the notes after the results.", "structure": {"cell": {"a": 5.045, "c": 17.828}, "sites": [["Y", "4e", 0, 0, 0.2561], ["Y", "8g", 0, 0.5, 0.1001], ["Pd", "2a", 0, 0, 0], ["Al", "2b", 0, 0, 0.5]], "relaxed_in": "r²SCAN", "starting_structure": "a calculated one from the Alexandria database"}, "values": {"mean_charges_e": {"Y": 0.68, "Pd": -1.99, "Al": -1.8}, "charges_of_unlike_sites_e": {"Y1": 0.04, "Y2": 0.99}, "mean_basin_volumes_Å3": {"Y": 26.5, "Pd": 32.5, "Al": 32.9}, "electrons_outside_the_atoms_per_formula_unit": 0.26}, "ground_state": {"method": "r²SCAN", "program": "our DFT code", "energy_above_hull_meV_per_atom": 98, "magnetic_order": "antiferromagnetic"}, "notes_on_the_results": {"notes": ["The density has maxima away from the nuclei, whose 0.26 electrons per formula unit belong to no atom.", "The remaining notes are on the crystal's structure and ground state.", "In its magnetic order, a distortion strains the crystal by up to 0.6%, which is averaged out in the structure that is given."]}, "run_times": {"this_property": ["Our DFT code, r²SCAN single point with Bader charges (16 atoms, 200 k-points, spin-polarised): 7.5 min on 16 vCPUs (Intel Xeon)."]}}